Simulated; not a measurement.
{"formula": "ZrPd3Al2", "space_group": "P4/mmm", "property": "relaxed structure and formation energy", "method": {"name": "r²SCAN", "program": "dft", "known_error": "On alloys and other crystals with few anions or none in our tests, it missed measured formation enthalpies by 0.05 eV per atom and volumes by 1.5% on average. Its competing phases and elements may have used any of our builds. Put on one zero, their energies agreed within 0.13 meV per atom in nine of ten, but about one magnetic run in fifty ended in another state."}, "notes": ["A learned potential took the relaxation's first steps, and DFT finished it. No distortion of lower symmetry was looked for, except any that an order of spins or orbitals brings, so the crystal may be unstable against one.", "The hull is built from a list of measured and predicted phases of these elements, in the same method. Most of those were relaxed by a learned potential and then loosely by DFT, which in a few left the potential's cell as it was.", "In our tests the cohesive energies of 22 transition metals missed by 0.4 eV per atom on average, and a compound carries its elements' errors in proportion.", "The states at the Fermi level are averaged over about 0.1 eV.", "A label such as Pd1 counts that element's sites, in the structure's order.", "The formation energy is relative to ω-Zr (lower in r²SCAN than its usual form), fcc Pd (ferromagnetic in r²SCAN, unlike the real metal; the moments lower that metal by about 10 meV per Pd atom) and fcc Al.", "Our list of phases has no other structure of this formula, so none was compared."], "structure": {"cell": {"a": 3.034, "c": 10.073}, "sites": [["Zr", "1a", 0, 0, 0], ["Pd", "1d", 0.5, 0.5, 0.5], ["Pd", "2h", 0.5, 0.5, 0.2032], ["Al", "2g", 0, 0, 0.3456]], "relaxed_in": "r²SCAN", "before_relaxation": {"source": "a calculated one from the Alexandria database", "space_group": "P4/mmm", "cell": {"a": 3.055, "c": 10.174}, "sites": [["Zr", "1a", 0, 0, 0], ["Pd", "1d", 0.5, 0.5, 0.5], ["Pd", "2h", 0.5, 0.5, 0.2025], ["Al", "2g", 0, 0, 0.3468]]}}, "values": {"formation_energy_eV_per_atom": -0.83, "energy_above_hull_meV_per_atom": 48, "cohesive_energy_eV_per_atom": 5.03, "band_gap_eV": 0.0, "states_at_fermi_level_per_eV_per_atom": 0.5, "unenhanced_sommerfeld_coefficient_mJ_per_K2_per_mol_of_atoms": 1.18, "density_g_per_cm3": 8.32, "volume_Å3_per_atom": 15.46, "magnetic_order": "none", "dimensions_of_bonding": 3, "is_polar": false, "nearest_neighbours_Å": {"Pd–Al": 2.58, "Zr–Pd": 2.97}, "neighbours": {"Zr": "8 Pd at 2.97 Å and 4 Zr at 3.03 Å", "Pd1": "8 Al at 2.65 Å and 6 Pd (2 at 2.99 and 4 at 3.03 Å)", "Pd2": "4 Al at 2.58 Å, 4 Zr at 2.97 Å and 5 Pd (1 at 2.99 and 4 at 3.03 Å)", "Al": "8 Pd (4 at 2.58 and 4 at 2.65 Å) and 5 Al (4 at 3.03 and 1 at 3.11 Å)"}, "shortest_distances_of_other_pairs_Å": {"Zr–Al": 3.48}, "lowest_mixture_of_other_formulas": [{"formula": "Zr6Pd16Al7", "space_group": "Fm-3m", "share_of_atoms": 0.537, "formation_energy_eV_per_atom": -0.877, "structure_is_by_analogy": true}, {"formula": "PdAl", "space_group": "P2_13", "share_of_atoms": 0.296, "formation_energy_eV_per_atom": -0.926, "structure_is_from": "the Materials Project"}, {"formula": "ZrPdAl", "space_group": "P-62c", "share_of_atoms": 0.167, "formation_energy_eV_per_atom": -0.801, "structure_is_by_analogy": true}], "energy_above_that_mixture_meV_per_atom": 48}, "notes_on_the_results": {"notes": ["No lower state came from starting with parallel or opposed spins. The first, coarse run had moments, which died in the relaxation."]}, "run_times": {"relaxation_and_ground_state": ["The learned potential PET-MAD, first guess at the structure, which DFT may not use (6 atoms): 14 s on 4 vCPUs (AMD EPYC).", "r²SCAN single point, 12 runs: from 6 s (6 atoms, 392 k-points, light settings) to 18 s (12 atoms, 200 k-points, spin-polarised, light settings) on 4 vCPUs (AMD EPYC), summing to 2.2 min.", "r²SCAN relaxation, 3 runs (6 atoms): from 8 s (972 k-points, 4 steps) to 10 s (392 k-points, spin-polarised, 6 steps) on 16 vCPUs (AMD EPYC), summing to 28 s.", "r²SCAN single point with band energies (6 atoms, 486 k-points, bands at 234 k-points): 16 s on 4 vCPUs (AMD EPYC).", "Together these used 18 vCPU-minutes."]}}